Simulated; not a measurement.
{"formula": "K2Ge(IO3)6", "space_group": "R-3", "property": "point defect", "of": {"defect": "interstitial H"}, "method": {"name": "r²SCAN supercell at one k-point, searched from several starting structures in PBEsol, corrected for its size, and set against HSE06's band edges", "program": "VASP 6.6.1, with our DFT code for the band edges and the permittivity, and pydefect 0.10.1 for the correction"}, "notes": ["Charges from +1 to −1 were calculated, in a supercell of 54 atoms whose images lie 10.0 Å apart. There, at one mean-value k-point, away from Γ, VASP relaxed ten defect structures with PBEsol, and then, with r²SCAN, the best at each charge that the defect held. A relaxation stops, often at its first step in the second functional, once it is predicted to gain under 4 meV more in the first or 8 meV in the second, and that gain is counted. One that runs out of steps may have up to 50 meV left. The size correction (after Kumagai and Oba) uses a static permittivity of 11.4 to 13.1 by axis.", "Only its likeliest places were calculated, so a lower one may have been missed. Only the nearest neighbours are listed, so longer bonds may be left out. HSE06 often makes so wide a gap too narrow, by a few tenths of an eV or, in the widest, by over 2 eV, so levels may lie further from one edge or both than is given, and one just inside the true gap may be missed. The edges' error also passes into the formation energies of charged states, and of those with a shallow or localised carrier.", "The remaining notes are on the crystal's structure and ground state.", "The gap in r²SCAN is typically 20 to 30% too narrow, by our tests."], "values": {"host_band_gap_eV": 4.53, "stable_charges": [1, -1], "transition_levels": [{"charges": "+1/-1", "above_valence_band_eV": 2.79, "below_conduction_band_eV": 1.74}], "formation_energy_with_fermi_level_at_valence_band_top_eV": {"+1": -1.26, "0": 1.69, "-1": 4.32}, "formation_energy_with_fermi_level_in_mid_gap_eV": 1.01, "growth_for_these_energies": {"chemical_potentials_from_elements_at_0_K_eV": {"H": -1.57}, "in_equilibrium_with": ["solid GeO₂ from the Materials Project", "solid H₂O from the Materials Project", "solid KIO₃ from the Materials Project"]}, "capture_of_a_carrier": {"charge_before": -1, "captures": "hole", "zero_phonon_line_eV": 2.63, "relaxation_energy_eV": 0.91, "mean_phonon_energy_meV": 53, "huang_rhys_factor": 17.2, "classical_barrier_to_nonradiative_capture_eV": 0.81, "emission_peak_if_radiative_eV": 1.72, "emission_width_at_300_K_eV": 0.59}}, "structure": {"cell": {"a": 11.167, "c": 11.394}, "sites": [["K", "6c", 0, 0, 0.3244], ["Ge", "3a", 0, 0, 0], ["I", "18f", 0.0208, 0.4104, 0.7742], ["O", "18f", 0.0532, 0.5716, 0.3611], ["O", "18f", 0.0641, 0.5362, 0.1205], ["O", "18f", 0.0794, 0.1556, 0.1013]], "relaxed_in": "r²SCAN", "starting_structure": "a measured one from the Crystallography Open Database"}, "ground_state": {"method": "r²SCAN", "program": "our DFT code", "energy_above_hull_meV_per_atom": 0, "magnetic_order": "none"}, "notes_on_the_results": {"notes": ["Aligned by the mean electrostatic potential, HSE06's valence-band top lies 0.61 eV below r²SCAN's, and its conduction-band bottom 0.28 eV above r²SCAN's, whose gap is 3.64 eV with the supercell's settings. These values leave out spin–orbit coupling, which narrows the ground state's gap by 0.05 eV. Unless it is said below, a deep level stays put while those edges move, so its depth changes by that edge's shift.", "The level (+1/−1) takes more than one electron at once (negative U), and there the charge 0 lies 0.16 eV higher.", "At a charge of +1, it has 1 O at 1.05 Å. At a charge of −1, it has 1 O at 0.98 Å, and one O atom has moved 0.8 Å off its site.", "By these energies the crystal can't form from I₂ and O₂ at 1000 K and 1 bar (−1.06 eV for I and −1.10 eV for O), so the growth that needs the least of those gases is taken, whether or not it is the best. From H₂ gas at 1000 K and 1 bar, whatever else that would form, H⁺ costs −2.11 eV with the Fermi level at the valence-band top.", "At a charge of −1 the defect can capture a hole from the valence-band top, which frees 2.63 eV. The atoms then move, by 4.5 amu^½ Å in mass-weighted distance, and give 0.91 eV to phonons, so the emission peaks at 1.72 eV. Of that relaxation, 0.30 eV is the correction for the cell's size, mostly for the ions' polarisation beyond it. The motion and its forces are only those within the cell. By the forces that set off that motion, the phonons' mean energy is 53 meV, and so the Huang–Rhys factor is 17. That makes the band 0.52 eV wide at half its height in the cold, and 0.59 eV at 300 K. The two states' parabolas cross 0.81 eV up, which is the classical barrier to capture without light. Any error in HSE06's gap passes into these energies. This capture is at the level (0/−1), 2.63 eV above the valence-band top and 1.90 eV below the conduction-band bottom. That isn't among the levels above, since the state at a charge of 0 misses being stable by 0.16 eV where it comes nearest. In that state, with one unpaired electron and 48% of the atoms' spin on one I, it has 1 O at 0.99 Å. Stiff modes rule the phonons' mean energy, so the Huang–Rhys factor is a lower bound. The hole is taken from its band's edge, though by this method it first traps itself in this crystal, by 0.50 eV, which would lower the zero-phonon line by as much. In our tests in GaN, this method's emission peaks were 0.15 to 0.9 eV too low.", "At a charge of −1 at least one starting structure didn't settle, or rearranged the whole cell, and is left out. In r²SCAN the lowest state at a charge of −1 came from the proton's own structure. From +1 to that state the H stays bonded to O, and one I–O bond lengthens from 1.91 to 2.93 Å.", "H is bonded at −1 as it is at +1, so it isn't a hydride there, and the two electrons are on the host.", "Steam and hydrogen's other gaseous compounds are counted only as solids at 0 K, so in a crystal that hydrogen reduces easily the true formation energy is higher. With the Fermi level less than 1.26 eV above the valence-band top, or less than 0.21 eV below the conduction-band bottom, its energy is below zero, so it would form until it had pushed the Fermi level back."], "on_the_method": {"known_error": "This sort of defect wasn't checked systematically, but donors' levels deeper than 0.1 eV were 0.4 eV from measured ones on average, and anion vacancies' 0.6 eV; formation energies were 0.5 eV off for Schottky and Frenkel pairs, nearly all in halides, and a like calculation of neutral oxygen vacancies was 0.8 eV off."}}, "run_times": {"this_property": ["Our DFT code, HSE06 single point with band energies (27 atoms, 3×3×3 k-mesh, bands at 2 k-points): 2.0 min on 16 vCPUs (Intel Xeon).", "Our DFT code, r²SCAN single point with band energies (27 atoms, 54 k-points, bands at 4 k-points): 11 s on 16 vCPUs (Intel Xeon).", "Our DFT code, r²SCAN DFPT Γ-point phonons, permittivity and Born charges with their ground state (27 atoms, 3×3×3 k-mesh, further k-points of its own for the field's response): 81 s on 16 vCPUs (Intel Xeon).", "pydefect, finite-size charge corrections, 12 runs: 1 to 3 s each on 4 vCPUs, summing to 17 s.", "Its runs, timed or not, include those on the perfect crystal, and any on an element, but not those behind its hull of competing phases."]}}